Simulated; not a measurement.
{"formula": "C4H4F3LiO6S", "space_group": "P2_1/c", "property": "refractive index and optical absorption", "method": {"name": "r²SCAN+rVV10 by independent particles, moved to HSE06's gap, without excitons, local fields, phonons or spin–orbit coupling", "program": "dft", "known_error": "In our tests on 54 crystals with direct gaps over 1.2 eV, it missed the refractive index measured below the gap by 3% on average, while Abbe numbers were about a quarter too high, and absorption near the edge was often only half the measured."}, "notes": ["Local fields would lower the index and the absorption most for light polarised perpendicular to its chains.", "The onsets share the error of HSE06's gap. In our tests on 19 crystals other than halides to which it gave over 6 eV, HSE06 missed the measured gap, mostly an edge of absorption, by 0.65 eV on average, and was usually too narrow.", "The remaining notes are on the crystal's structure and ground state.", "The gap in r²SCAN+rVV10 is typically 20 to 30% too narrow, by our tests."], "structure": {"cell": {"a": 5.084, "b": 10.403, "c": 16.215, "beta": 108.21}, "sites": [["Li", "4e", 0.1205, 0.0913, 0.4053], ["H", "4e", 0.2639, -0.0031, 0.7435], ["H", "4e", 0.2527, 0.6464, 0.7682], ["H", "4e", 0.4292, 0.1245, 0.6459], ["H", "4e", 0.4312, 0.5318, 0.6696], ["C", "4e", 0.1808, 0.6658, 0.4596], ["C", "4e", 0.2916, 0.2175, 0.2785], ["C", "4e", 0.4086, 0.0719, 0.7753], ["C", "4e", 0.4771, 0.6493, 0.7861], ["O", "4e", 0.0917, 0.5913, 0.926], ["O", "4e", 0.2073, 0.662, 0.0777], ["O", "4e", 0.1928, 0.1198, 0.2976], ["O", "4e", 0.2564, 0.1667, 0.8081], ["O", "4e", 0.4367, 0.1576, 0.4941], ["O", "4e", 0.4426, 0.2195, 0.2254], ["S", "4e", 0.2706, 0.668, 0.9963], ["F", "4e", 0.0864, 0.144, 0.0521], ["F", "4e", 0.232, 0.6446, 0.3848], ["F", "4e", 0.3311, 0.5845, 0.5192]], "relaxed_in": "r²SCAN+rVV10", "starting_structure": "a measured one from the Crystallography Open Database"}, "values": {"refractive_index_at_long_wavelengths": 1.5, "electronic_permittivity": 2.26, "refractive_index_at_589_nm": 1.51, "refractive_index_at_589_nm_by_polarisation": {"at 54° from c": 1.47, "along b": 1.53, "at 36° from a": 1.54}, "birefringence_at_long_wavelengths": 0.061, "birefringence_at_589_nm": 0.063, "abbe_number": 79, "onset_of_direct_absorption_at_1_per_μm_eV": 8.17, "onset_above_band_gap_eV": 0.11, "onset_of_direct_absorption_at_10_per_μm_eV": 8.25, "direct_absorption_at_589_nm_per_μm": 0, "efficiency_of_an_ideal_solar_cell_0.5_μm_thick_by_direct_absorption_percent": 0.0}, "ground_state": {"method": "r²SCAN+rVV10", "program": "dft", "energy_above_hull_meV_per_atom": 248, "magnetic_order": "none"}, "notes_on_the_results": {"notes": ["Every transition is moved up by 1.27 eV, which makes the least direct gap 8.05 eV, as in HSE06. That is also its band gap.", "The transition across r²SCAN+rVV10's least direct gap, at Γ, is forbidden or nearly so: its Kane energy 2|p|²/m is under 0.01 eV. The first transition at that point whose mean Kane energy is 1 eV or more lies 0.31 eV higher.", "Some polarisation reaches 1 per μm at 8.15 eV, and at 8.24 eV all of them do, a spread of 0.09 eV. The first polarisation lies at 16° from c and the last at 42° from a, 83° apart.", "Up to 15 eV, the mean ε₂, smoothed by 0.1 eV, has 5 peaks, of which the lowest in energy and the most prominent are 0.81 at 8.6 eV, 1.9 at 9.1 eV, 2.5 at 11.1 eV and 1.8 at 12.4 eV."]}, "run_times": {"this_property": ["HSE06 single point with band energies (76 atoms, 6 k-points, bands at 6 k-points): 61 s on 32 vCPUs (AMD EPYC).", "r²SCAN+rVV10 single point with independent-particle optics (76 atoms, 30 k-points, 387 bands, k·p interpolation between the k-points): 87 s on 16 vCPUs (AMD EPYC).", "r²SCAN+rVV10 single point with independent-particle optics (76 atoms, 30 k-points, 1 k-point for the optics, 147 empty bands): 60 s on 16 vCPUs (AMD EPYC).", "Together these used 72 vCPU-minutes."]}}